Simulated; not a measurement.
{"formula": "Ca2Ag2Au3", "space_group": "C2/m", "property": "relaxed structure and formation energy", "method": {"name": "r²SCAN", "program": "dft", "known_error": "On alloys and other crystals with few anions or none in our tests, it missed measured formation enthalpies by 0.05 eV per atom and volumes by 1.5% on average. Its competing phases and elements may have used any of our builds. Put on one zero, their energies agreed within 0.13 meV per atom in nine of ten, but about one magnetic run in fifty ended in another state."}, "notes": ["A learned potential took the relaxation's first steps, and DFT finished it. No distortion of lower symmetry was looked for, except any that an order of spins or orbitals brings, so the crystal may be unstable against one.", "The values with spin–orbit coupling rest on a further run, with no atom moved. All the others leave it out.", "The hull is built from a list of measured and predicted phases of these elements, in the same method. Most of those were relaxed by a learned potential and then loosely by DFT, which in a few left the potential's cell as it was.", "In our tests the cohesive energies of 22 transition metals missed by 0.4 eV per atom on average, and a compound carries its elements' errors in proportion.", "The states at the Fermi level are averaged over about 0.1 eV.", "A label such as Au1 counts that element's sites, in the structure's order.", "The formation energy is relative to fcc Ca, fcc Ag and fcc Au.", "Our list of phases has no other structure of this formula, so none was compared."], "values": {"formation_energy_eV_per_atom": -0.545, "energy_above_hull_meV_per_atom": 36, "cohesive_energy_eV_per_atom": 3.43, "band_gap_eV": 0.0, "states_at_fermi_level_per_eV_per_atom": 0.29, "unenhanced_sommerfeld_coefficient_mJ_per_K2_per_mol_of_atoms": 0.68, "density_g_per_cm3": 9.74, "volume_Å3_per_atom": 21.59, "magnetic_order": "none", "formation_energy_with_spin_orbit_eV_per_atom": -0.545, "band_gap_with_spin_orbit_eV": 0.0, "states_at_fermi_level_with_spin_orbit_per_eV_per_atom": 0.3, "dimensions_of_bonding": 3, "is_polar": false, "nearest_neighbours_Å": {"Ag–Ag": 2.79, "Ag–Au": 2.8, "Au–Au": 2.87, "Ca–Au": 3.0}, "neighbours": {"Ca": "7 Au at 3.00 to 3.52 Å and 5 Ag (2 at 3.26, 1 at 3.31 and 2 at 3.34 Å)", "Ag": "3 Ag (1 at 2.79 and 2 at 3.40 Å), 4 Au (1 at 2.80, 2 at 2.83 and 1 at 2.92 Å) and 5 Ca (2 at 3.26, 1 at 3.31 and 2 at 3.34 Å) [distorted cuboctahedron]", "Au1": "4 Au at 2.87 Å, 2 Ag at 2.92 Å and 6 Ca (4 at 3.27 and 2 at 3.52 Å)", "Au2": "3 Ag (1 at 2.80 and 2 at 2.83 Å), 2 Au at 2.87 Å and 4 Ca (1 at 3.00, 2 at 3.02 and 1 at 3.04 Å)"}, "shortest_distances_of_other_pairs_Å": {"Ca–Ca": 3.96}, "lowest_mixture_of_other_formulas": [{"formula": "Ca3Au5", "space_group": "P-62m", "share_of_atoms": 0.571, "formation_energy_eV_per_atom": -0.8, "structure_is_from": "Alexandria"}, {"formula": "CaAgAu", "space_group": "Pnma", "share_of_atoms": 0.214, "formation_energy_eV_per_atom": -0.579, "structure_is_by_analogy": true}, {"formula": "Ag", "share_of_atoms": 0.214}], "energy_above_that_mixture_meV_per_atom": 36}, "structure": {"cell": {"a": 10.104, "b": 4.439, "c": 7.108, "beta": 108.58}, "sites": [["Ca", "4i", 0.3647, 0, 0.2237], ["Ag", "4i", 0.1158, 0, 0.4331], ["Au", "2a", 0, 0, 0], ["Au", "4i", 0.3406, 0, 0.787]], "relaxed_in": "r²SCAN", "before_relaxation": {"source": "a calculated one from the Alexandria database", "space_group": "C2/m", "cell": {"a": 10.114, "b": 4.541, "c": 7.176, "beta": 109.39}, "sites": [["Ca", "4i", 0.3636, 0, 0.2261], ["Ag", "4i", 0.1159, 0, 0.4312], ["Au", "2a", 0, 0, 0], ["Au", "4i", 0.3415, 0, 0.7902]]}}, "notes_on_the_results": {"notes": ["No lower state came from starting with parallel spins."]}, "run_times": {"relaxation_and_ground_state": ["The learned potential PET-MAD, first guess at the structure, which DFT may not use (7 atoms): 13 s on 4 vCPUs (AMD EPYC).", "r²SCAN single point, 5 runs (7 atoms): from 12 s (72 k-points, spin-polarised) to 29 s (576 k-points) on 4 vCPUs (AMD EPYC), summing to 95 s.", "r²SCAN relaxation (7 atoms, 240 k-points, 5 steps): 13 s on 16 vCPUs (AMD EPYC).", "r²SCAN single point with band energies (7 atoms, 288 k-points, bands at 418 k-points): 13 s on 16 vCPUs (AMD EPYC).", "r²SCAN single point with density of states (7 atoms, 144 k-points, 1,152-point k-mesh for the density of states): 11 s on 16 vCPUs (Intel Xeon).", "r²SCAN+SOC single point with density of states (7 atoms, 144 k-points, 1,152-point k-mesh for the density of states): 39 s on 16 vCPUs (AMD EPYC).", "Together these used 27 vCPU-minutes."]}}